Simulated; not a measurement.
{"formula": "ScInTeSe", "space_group": "R3m", "property": "orbital make-up of the electronic states", "method": {"name": "r²SCAN+rVV10, with Löwdin's projections of the states", "program": "our DFT code", "known_error": "In our tests on 61 crystals, our DFT code and VASP agreed within 0.05 eV on a centre and 1 point on a share nine times in ten, but another choice of orbitals often changes a share by 10 to 60% of itself, and typically moves a centre by 0.1 eV, or by 0.3 for an early metal's d and 0.7 for a metal's p."}, "notes": ["Our DFT code projects the states on free atoms' orbitals, made orthogonal by Löwdin's method, and our own script averages over energy, so counts and shares are approximate.", "A shell's centre is the mean energy of the middle 80% of its filled states, over all its element's atoms, and its marks are the means around their 10% and 90% points. Its count includes its share of the bonds, so a formally empty shell has one too.", "Energies are from the valence-band top, and states are counted down to −17 eV. A shell may have gaps between its marks, so its centre is a mean and needn't be a level. Weight in a distant band can pull a mark far out, and the centre too.", "The shares of the highest filled and the lowest empty state are means over any states that are degenerate with them. Those within 0.3 eV can differ, since a flatter band nearby can outweigh that state.", "The rest of the states lies in shells that aren't named, such as most elements' outer s, or in no orbital, as between the atoms. Most metals' empty p shells aren't projected on, so their neighbours' counts and shares take in part of that weight.", "The d shell of Sc is wide enough to take in part of the neighbours' states, so its weight in the filled states can be too high.", "These states are calculated without spin–orbit coupling, which would split In 5p, Se 4p and Te 5p, and could mix or swap the make-up of the band edges."], "caution": "The crystal's structure or ground state is in some doubt; see the notes after the results.", "structure": {"cell": {"a": 4.019, "c": 23.873}, "sites": [["Sc", "3a", 0, 0, 0], ["In", "3a", 0, 0, 0.1735], ["Te", "3a", 0, 0, 0.4093], ["Se", "3a", 0, 0, 0.6083]], "relaxed_in": "r²SCAN+rVV10", "starting_structure": "a calculated one from the Alexandria database"}, "values": {"filled_shells": {"Sc 3d": {"electrons_per_atom": 1.7, "centre_eV": null, "lower_mark_eV": null, "upper_mark_eV": -1.7}, "In 5s": {"electrons_per_atom": 1.8, "centre_eV": -4.26, "lower_mark_eV": -6.5, "upper_mark_eV": -1.6}, "In 5p": {"electrons_per_atom": 1.1, "centre_eV": null, "lower_mark_eV": null, "upper_mark_eV": -2.3}, "Te 5s": {"electrons_per_atom": 1.7, "centre_eV": -11.7, "lower_mark_eV": -12.2, "upper_mark_eV": -9.7}, "Te 5p": {"electrons_per_atom": 4.6, "centre_eV": -3.19, "lower_mark_eV": -5.5, "upper_mark_eV": -1.6}, "Se 4p": {"electrons_per_atom": 4.7, "centre_eV": -3.7, "lower_mark_eV": -5.3, "upper_mark_eV": -2.3}}, "shares_within_0.3_eV_of_the_valence_band_top_percent": {"Te 5p": 34, "Se 4p": 27, "In 5s": 26, "Sc 3d": 7, "In 5p": 3, "Te 5s": 1, "the rest": 2}, "shares_within_0.3_eV_of_the_conduction_band_bottom_percent": {"Sc 3d": 45, "In 5p": 41, "Se 4p": 5, "Te 5p": 2, "In 5s": 1, "Te 5s": 1, "the rest": 5}, "shares_of_the_highest_filled_state_percent": {"Te 5p": 36, "In 5s": 27, "Se 4p": 27, "Sc 3d": 5, "In 5p": 2, "the rest": 2}, "shares_of_the_lowest_empty_state_percent": {"Sc 3d": 69, "In 5p": 19, "Se 4p": 4, "Te 5p": 1, "the rest": 7}}, "ground_state": {"method": "r²SCAN+rVV10", "program": "our DFT code", "energy_above_hull_meV_per_atom": 78, "magnetic_order": "none"}, "notes_on_the_results": {"notes": ["Part of Sc 3d lies far down, among the s bands, which pull its lower mark down to −8.5 eV, and can pull its centre too, which comes out at −3.34 eV, so neither is given as a value.", "Part of In 5p lies far down, among the s bands, which pull its lower mark down to −12.6 eV, and can pull its centre too, which comes out at −5.37 eV, so neither is given as a value.", "The remaining notes are on the crystal's structure and ground state.", "In r²SCAN+rVV10, a gap as narrow as this crystal's is often half the real one, or less.", "Spin–orbit coupling takes the ground state's density of states at the Fermi level from 0.00 to 0.03 per eV per atom."]}, "run_times": {"this_property": ["Our DFT code, r²SCAN+rVV10 single point with density of states (4 atoms, 10×10×10 k-mesh, 16×16×16 k-mesh for the density of states): 21 s on 16 vCPUs (AMD EPYC)."]}}